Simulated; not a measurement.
{"formula": "FeCoPt2", "space_group": "P4/mmm", "property": "orbital make-up of the electronic states", "method": {"name": "r²SCAN, with Löwdin's projections of the states", "program": "our DFT code", "known_error": "In our tests on 61 crystals, our DFT code and VASP agreed within 0.05 eV on a centre and 1 point on a share nine times in ten, but another choice of orbitals often changes a share by 10 to 60% of itself, and typically moves a centre by 0.1 eV, or by 0.3 for an early metal's d and 0.7 for a metal's p."}, "notes": ["Our DFT code projects the states on free atoms' orbitals, made orthogonal by Löwdin's method, and our own script averages over energy, so counts and shares are approximate.", "A shell's centre is the mean energy of the middle 80% of its filled states, over all its element's atoms, and its marks are the means around their 10% and 90% points. Its count includes its share of the bonds, so a formally empty shell has one too.", "Energies are from the Fermi level, and states are counted down to −12 eV. A shell may have gaps between its marks, so its centre is a mean and needn't be a level. Weight in a distant band can pull a mark far out, and the centre too.", "Densities of states are of both spins, and are converged to about 5%, except beside narrow peaks and in dips. Those at the Fermi level are averaged over about 0.1 eV, so beside a steep edge they take in its tail.", "The rest of the states lies in shells that aren't named, such as most elements' outer s, or in no orbital, as between the atoms. Most metals' empty p shells aren't projected on, so their neighbours' counts and shares take in part of that weight.", "These states are calculated without spin–orbit coupling, which would split Pt 5d.", "The remaining notes are on the crystal's structure and ground state.", "r²SCAN can give a metal moments that are too large, or that the real one lacks, and can choose the wrong order."], "caution": "The crystal's structure or ground state is in some doubt; see the notes after the results.", "values": {"filled_shells": {"Fe 3d": {"electrons_per_atom": 6.5, "centre_eV": -3.63, "lower_mark_eV": -5.8, "upper_mark_eV": -1.0}, "Co 3d": {"electrons_per_atom": 7.7, "centre_eV": -2.49, "lower_mark_eV": -4.9, "upper_mark_eV": -0.6}, "Pt 5d": {"electrons_per_atom": 9.0, "centre_eV": -3.75, "lower_mark_eV": -6.1, "upper_mark_eV": -1.3}}, "states_at_the_fermi_level_per_eV_per_atom": 0.42, "mean_states_per_eV_per_atom_in_ranges_from_the_fermi_level": {"−1.5 to 0 eV": 1.08, "−0.3 to 0 eV": 0.55, "0 to 0.3 eV": 0.33, "0 to 1.5 eV": 0.87}, "shares_at_the_fermi_level_percent": {"Co 3d": 30, "Fe 3d": 24, "Pt 5d": 23, "the rest": 23}, "states_at_the_fermi_level_per_eV_per_atom_of_its_element": {"Fe 3d": 0.41, "Co 3d": 0.51, "Pt 5d": 0.19}}, "structure": {"cell": {"a": 3.831, "c": 3.721}, "sites": [["Fe", "1a", 0, 0, 0], ["Co", "1c", 0.5, 0.5, 0], ["Pt", "2e", 0, 0.5, 0.5]], "relaxed_in": "r²SCAN", "starting_structure": "a calculated one from the Open Quantum Materials Database"}, "ground_state": {"method": "r²SCAN", "program": "our DFT code", "energy_above_hull_meV_per_atom": 0, "magnetic_order": "ferromagnetic"}, "notes_on_the_results": {"notes": ["Within 1.5 eV of the Fermi level the density of states, per eV and atom and averaged over about 0.1 eV, is highest (1.59) at −1.00 eV. Within 1.5 eV of the Fermi level it is lowest (0.30) at +0.25 eV.", "The remaining notes are on the crystal's structure and ground state.", "Only estimates put some other structures of this formula higher, so one may still be lower. They rest partly on a stored DFT result in our DFT code's r²SCAN+rVV10, shifted by a fit to the scale of our DFT code's r²SCAN, and partly on a structure that a learned potential relaxed, and DFT didn't."]}, "run_times": {"this_property": ["Our DFT code, r²SCAN single point with density of states (4 atoms, 810 k-points, 5,202-point k-mesh for the density of states, spin-polarised): 51 s on 4 vCPUs (AMD EPYC)."]}}